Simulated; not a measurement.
{"formula": "CaIrO3", "space_group": "R-3c", "property": "electric field gradients and quadrupole couplings", "method": {"name": "r²SCAN", "program": "dft", "known_error": "These runs use the DFT code's usual PAW data, as the ground state did."}, "notes": ["The gradients are for atoms at rest. Vzz is the tensor's principal value of largest size. A coupling is the size of eQVzz/h, for the isotope's tabulated quadrupole moment Q (Stone, IAEA, INDC(NDS)-0833, 2021).", "Spin–orbit coupling is left out, which can move the gradients at and beside Ir. In our tests it moved some heavy elements' by next to nothing, and Bi's in Bi₂Se₃ by over half.", "The gradients are those of the magnetic state, whose order, uneven filling of the orbitals or slight distortion can give a site a gradient or an asymmetry that the structure's symmetry forbids. Where it makes a site's atoms differ, the largest is given. An NQR line leaves out the hyperfine field of that order, which would split it.", "The gradient at Ir depends on how its open d shell is filled, which spin–orbit coupling, left out here, can change. In our tests on four salts of Fe with nearly degenerate d orbitals, the splittings were mostly 1.6 to 3 times too large.", "The remaining notes are on the crystal's structure and ground state.", "Without a U, r²SCAN can turn an insulating oxide or halide with moments into a metal.", "The magnetic orders were compared without spin–orbit coupling, which is strong on Ir, and can change which is lowest.", "r²SCAN can give a metal moments that are too large, or that the real one lacks, and can choose the wrong order."], "caution": "Some of these results are doubtful; see the notes after them.", "structure": {"cell": {"a": 5.583, "c": 12.789}, "sites": [["Ca", "6a", 0, 0, 0.25], ["Ir", "6b", 0, 0, 0], ["O", "18e", 0.4029, 0, 0.25]], "relaxed_in": "r²SCAN", "starting_structure": "a calculated one from the Open Quantum Materials Database"}, "values": {"sites": {"Ca": {"Vzz_1e21_V_per_m2": 4.44, "asymmetry": 0.0, "isotope": "43Ca", "quadrupole_coupling_size_MHz": 4.38, "highest_NQR_line_MHz": 0.939}, "Ir": {"Vzz_1e21_V_per_m2": 8.58, "asymmetry": 0.0, "Vzz_axis": "along c", "isotope": "191Ir", "quadrupole_coupling_size_MHz": 169, "highest_NQR_line_MHz": 84.6}, "O": {"Vzz_1e21_V_per_m2": 12.0, "asymmetry": 0.08, "isotope": "17O", "quadrupole_coupling_size_MHz": 7.4, "highest_NQR_line_MHz": 2.22}}}, "ground_state": {"method": "r²SCAN", "program": "dft", "energy_above_hull_meV_per_atom": 81, "magnetic_order": "ferromagnetic"}, "notes_on_the_results": {"notes": ["By Löwdin's projections in the DFT code, Ir's d orbitals hold 7.04 electrons, and dxy + dx²−y² − (dxz + dyz)/2 − dz² is −0.03, with z along the axis of Vzz. These counts move charge from anions to cations, so they compare only between sites with like neighbours, and to about 0.03 electron. A positive imbalance makes Vzz more positive, but uneven p orbitals, which aren't counted, often outweigh it.", "The gradient at Ir is less sure than the known error says.", "At Ca and O, a coarser mesh of k-points may change the gradient by up to a quarter, or by 0.04 × 10²¹ V/m² where it is small.", "The remaining notes are on the crystal's structure and ground state.", "The crystal lies 81 meV per atom above another structure of this formula, a measured one (COD 9010357) in space group Cmcm.", "The Ir ions lie on a symmetry axis and, by a rough count from the net moment, may have their d level partly filled, and no run started from a Jahn–Teller distortion that alternates from ion to ion. So r²SCAN could have missed a gap that needs such a distortion, or an order of the orbitals or charges.", "Spin–orbit coupling takes the ground state's density of states at the Fermi level from 0.32 to 0.24 per eV per atom."]}, "run_times": {"this_property": ["r²SCAN single point with electric field gradients (10 atoms, 15×15×15 k-mesh, spin-polarised): 23 s on 16 vCPUs (Intel Xeon).", "r²SCAN single point with electric field gradients on a coarser k-mesh as a check (10 atoms, 12×12×12 k-mesh, spin-polarised): 48 s on 4 vCPUs (Intel Xeon).", "r²SCAN single point (10 atoms, 1,024 k-points, spin-polarised): 18 s on 16 vCPUs (AMD EPYC).", "Together these used 14 vCPU-minutes."]}}